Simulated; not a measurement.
{"formula": "LiNiPO4", "space_group": "Pnma", "property": "relaxed structure and ground state", "method": {"name": "MS2", "program": "VASP 6.6.1", "in_general": "The crystal is relaxed with density functional theory in VASP, a plane-wave PAW code, using MS2, a meta-GGA functional, with spin. DFT starts from a learned potential's guess (PET-MAD or PET-OMat) where that lies near the starting structure, and from the starting structure too where the guess goes far. A few collinear magnetic orders are tried wherever a moment survives, and the relaxation keeps the starting symmetry unless such an order lowers it. All this is at 0 K, for perfectly ordered crystals, without zero-point energy, spin–orbit coupling, a Hubbard U or long-range dispersion forces. VASP gives the energies, forces and stresses, and our own optimiser moves the atoms and the cell, with the stress corrected for the finite cutoff. In our tests, runs on one structure settled in states up to 0.17 eV per atom apart, and volumes were up to 8% too small."}, "structure": {"cell": {"a": 9.988, "b": 5.833, "c": 4.664}, "sites": [["Li", "4a", 0, 0, 0], ["Ni", "4c", 0.2258, 0.25, 0.4847], ["P", "4c", 0.4065, 0.25, 0.9175], ["O", "4c", 0.0499, 0.25, 0.7045], ["O", "4c", 0.4024, 0.25, 0.2437], ["O", "8d", 0.1656, 0.541, 0.2752]], "relaxed_in": "MS2", "starting_structure": "a measured one from the Crystallography Open Database", "before_relaxation": {"space_group": "Pnma", "cell": {"a": 10.032, "b": 5.854, "c": 4.677}, "sites": [["Li", "4a", 0, 0, 0], ["Ni", "4c", 0.2244, 0.25, 0.4825], ["P", "4c", 0.4057, 0.25, 0.9167], ["O", "4c", 0.0508, 0.25, 0.6978], ["O", "4c", 0.3992, 0.25, 0.2427], ["O", "8d", 0.1668, 0.5439, 0.2783]]}}, "values": {"volume_Å3_per_atom": 9.7, "density_g_per_cm3": 3.93, "formation_energy_eV_per_atom": -2.064, "band_gap_eV": 3.15, "least_direct_gap_eV": 3.26, "magnetic_order": "antiferromagnetic", "net_spin_moment_μB_per_formula_unit": 0.0, "largest_atomic_spin_moment_μB": 1.66}, "measured": ["Measured at an unlisted temperature: a = 10.032 Å, b = 5.854 Å and c = 4.677 Å (Abrahams and Easson, Acta Crystallographica C, 1993; COD 2001689). The relaxed volume is 1.1% smaller. In the measured cell, the relaxed fractional coordinates put every atom within 0.04 Å of its measured place."], "notes_on_the_results": {"notes": ["Relaxed LiNiPO₄: space group Pnma, 28 atoms in the primitive cell, 9.70 Å³ per atom, 3.93 g/cm³", "Neighbours: Li has 6 O (2 at 2.07, 2 at 2.11 and 2 at 2.12 Å) [LiO₆ octahedron, angles 73 to 107°]. Ni has 6 O at 2.03 to 2.12 Å [NiO₆ octahedron, angles 70 to 112°]. P has 4 O (1 at 1.52, 1 at 1.54 and 2 at 1.56 Å). O1 has 1 P at 1.54 Å, 1 Ni at 2.03 Å and 2 Li at 2.07 Å. O2 has 1 P at 1.52 Å, 1 Ni at 2.09 Å and 2 Li at 2.12 Å. O3 has 1 P at 1.56 Å, 2 Ni at 2.05 and 2.12 Å and 1 Li at 2.11 Å. The shortest Li–Li distance is 2.92 Å, Li–Ni 3.10 Å and Ni–Ni 3.77 Å.", "Formation energy: −2.064 eV per atom, from bcc Li (space group Im-3m), ferromagnetic fcc Ni (space group Fm-3m), black P (space group Cmce; measured enthalpies usually start from red P or else from white P, which lies higher) and O₂ molecules.", "Magnetism: antiferromagnetic, with no net moment. Spins are opposed in all of the Ni–Ni pairs at 3.77 Å and in none at 4.66 Å. The spins form alternating (010) layers, 2.9 Å apart. The moments within atomic spheres, whose radii are about 0.4 of each atom's shortest bond and so grow with it, are Ni ±1.66, O1 ±0.03, O2 ±0.03 μB.", "This is the lowest state found from 13 collinear starts. On the structure relaxed from parallel spins, rougher runs with fewer k-points give the states these energies in meV per Ni, by the share of Ni–Ni pairs that are opposed: this order (all at 3.76 Å, none at 4.66 Å and all at 5.38 Å), −16.7; half at 3.76 Å, none at 4.66 Å and half at 5.38 Å, −12.1; all at 3.76 Å, none at 4.66 Å and none at 5.38 Å, −11.8; half at 3.76 Å, all at 4.66 Å and half at 5.38 Å, −11.0; parallel, 0. With each relaxed and with the full k-points, this state lies 16.9 meV per Ni below parallel spins. The list leaves out further states, from −10.8 up.", "Band gap (MS2): 3.15 eV, indirect, from a point near k = (0, 0, 0.31) to the zone-boundary point k = (0, 0.5, 0.5). The least direct gap is 3.26 eV, at the zone-boundary point k = (0, 0.5, 0.5). Here k is in the reciprocal axes of the conventional cell."]}, "run_times": {"this_calculation": ["The learned potential PET-OMat, first guess at the structure, which DFT may not use (28 atoms): 10 s on 4 vCPUs (AMD EPYC).", "VASP, MS2 single point, 10 runs (28 atoms, light settings): from 3.6 min (18 k-points) to 13 min (16 k-points, spin-polarised) on 4 vCPUs, summing to 89 min.", "VASP, MS2 single point, 9 runs (spin-polarised): from 12 min (56 atoms, 9 k-points, light settings) to 51 min (28 atoms, 105 k-points) on 16 vCPUs (AMD EPYC), summing to 3.0 h.", "The learned potential PET-OMat, finite-difference Hessian to precondition DFT's relaxation, 2 runs (28 atoms): 14 to 16 s each on 4 vCPUs (AMD EPYC).", "VASP, MS2 relaxation (28 atoms, 16 k-points, spin-polarised, 3 steps): 30 min on 16 vCPUs (AMD EPYC).", "VASP, MS2 relaxation (28 atoms, 105 k-points, spin-polarised, 3 steps): 22 min on 32 vCPUs (AMD EPYC).", "VASP, MS2 single point with band energies (28 atoms, 105 k-points, bands at 105 k-points, spin-polarised): 50 min on 16 vCPUs (AMD EPYC).", "Together these used 87 vCPU-hours."]}}